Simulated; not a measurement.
{"fragment": "SiHF2", "formula": "SiHF2", "face": "C54-TiSi₂(111)", "about": "Part of a network of reactions for the thermal atomic layer deposition of TiSi2 on itself. The slab was cut from the crystal at rev-vdW-DF2's lattice (a = 4.805, b = 8.267, c = 8.541 Å), and is 6.9 Å thick, with its lowest 42% of atoms held and Si outermost. In rev-vdW-DF2 it had the lowest surface energy of 26 endings of 9 low-index faces that aren't polar, each in its smallest cell, at chemical potentials midway between those of the film's equilibria with its two neighbouring solids. In rev-vdW-DF2's tests of this slab with Cl, CO and an adatom, a finer k-mesh than the energies' moved an energy of adsorption by up to 0.01 eV (1.1%), a wider cell (where the site was the same) by 0.006 eV (0.5%), and more held layers by 0.04 eV (3.5%), where the percentages are of those energies' mean size. The film is taken to be this form of the crystal, though it may grow in another, or be amorphous.", "method": "Plane-wave PAW DFT. rev-vdW-DF2 made the structures and vibrations, from starts that learned potentials proposed, and r²SCAN+rVV10, optB88-vdW and RPBE are single points on those structures. optB88-vdW is close kin to rev-vdW-DF2, so their agreement shows little, and RPBE has no dispersion, so it binds large fragments too weakly. A star marks what is adsorbed. Each fragment is alone in its cell on a clean face, where a film that grows is crowded and rough. Energies are electronic, with no zero-point energy unless they say so. The slab is Ti24Si48, with its lowest 30 atoms held, in a cell of 1.36 nm² by 22.5 Å, with a dipole correction. Its k-mesh is 2×2 shifted for structures and 3×3 for energies, which are extrapolated from a Gaussian smearing of 0.2 eV. Each energy had a search for lower electronic states. rev-vdW-DF2's also tested for a magnet, and the other methods have spin only where it found one. Free molecules and solids were relaxed in rev-vdW-DF2 too, in cells and meshes of their own, and each method has one cutoff for them and the slab. Atoms count as bonded within 1.22 times the sum of their covalent radii plus 0.1 Å, and hollows of different stacking aren't told apart. Wavenumbers are with the slab held still, so by the reduced mass the stretch of a bond to one of its atoms is too low, by up to about half where that atom is much the lighter.", "search": "The learned potential PET-MAD relaxed 112 starts, which were made by docking it at random sites. It then tried 64 changes to the lowest. Another learned potential relaxed 144 more starts. DFT relaxed 5 of the proposed structures.", "known_errors": ["Against 9 binding energies of H, O and small molecules on Ru, Rh and Ir, derived from measurements, the mean absolute error was 0.33 eV (29% of the mean size) in rev-vdW-DF2, 0.49 (43%) in r²SCAN+rVV10, 0.33 (29%) in optB88-vdW and 0.29 (25%) in RPBE. In rev-vdW-DF2, all of them were too strong. RPBE's error is mostly that of NH₃ and two alkanes, which it binds too weakly or not at all. In rev-vdW-DF2, 7 differences between them of over 0.2 eV (0.61 on average) were 25% off, and 100% had the right sign. So rev-vdW-DF2 missed our pass mark (0.2 eV and 25%, with differences under 50% off and 85% right in sign). Trends between faces are barely tested. No measured case had a halogen, a precursor or a large ligand, or was on Mo or a compound.", "A random 75 early fragments were searched again, about three times as hard and from another seed. In rev-vdW-DF2 that found a state over 0.1 eV lower (3% of a mean formation energy) in 6 of them, by at most 0.8 eV. The larger ones among them had had about 50 to 65 starts on PET-MAD, where later ones have 112."], "first_starts_that_became_something_else_on_PET-MAD": {"SiHF* + F*": 2, "SiF2* + H*": 1}, "formation_energy_eV": {"reaction": "2 HF(g) + SiH4(g) → SiHF2* + 2.5 H2(g)", "rev-vdW-DF2": -2.9, "r²SCAN+rVV10": -3.04, "optB88-vdW": -3.0, "RPBE": -2.18, "range": "0.86 eV, 31% of their mean size (0.14 eV without RPBE)", "signs": "agree"}, "in_rev-vdW-DF2": {"bonded": "Si to 2 Si and 1 Ti", "bonds_to_the_slab_Å": {"Si2–Ti(s)": [2.67], "Si2–Si(s)": [2.82, 2.92]}, "own_bonds_Å": {"F1–Si2": 1.64, "Si2–H3": 1.5, "Si2–F4": 1.63}, "bader_charge_e": -0.36, "bader_charges_e": {"F1": -0.87, "Si2": 2.04, "H3": -0.66, "F4": -0.87}, "work_function_eV": {"clean": 4.68, "with_it": 5.22}, "d_band_centre_of_the_bonded_atoms_when_clean_eV": 1.13, "largest_move_of_a_slab_atom_Å": 0.04, "wavenumbers_cm-1": "49 54 71 138 147 268 311 749 763 799 820 2079", "poses_and_their_eV_above_it_on_the_structures_mesh": [["Si to 2 Si and 1 Ti", 0.0], ["Si to 1 Si and 1 Ti", 0.0], ["Si to 1 Si and 1 Ti", 0.02], ["Si to 1 Si and 1 Ti; H to 1 Ti", 0.18]], "structure_Å": "F1 0.00 0.00 2.21; Si2 -1.40 -0.59 1.60; H3 -1.46 -1.98 2.15; F4 -2.50 0.25 2.47; Ti(s) -1.90 -0.01 -0.96; Si(s) 0.00 -1.53 -0.65; Si(s) -3.58 -1.66 -0.02"}, "run_times": ["a search for a fragment's poses with the learned potential PET-MAD (76 atoms): 444 s on 16 vCPUs (AMD EPYC).", "relaxations with a learned potential, and not DFT (76 atoms): 21 s on one shared H100.", "rev-vdW-DF2 relaxation of a slab, 6 runs (72 to 76 atoms): 25 to 139 s each on 16 vCPUs (AMD EPYC).", "rev-vdW-DF2 single point on a slab, with a search for lower electronic states, 4 runs (72 to 76 atoms): 15 to 314 s each on 16 vCPUs (AMD EPYC).", "r²SCAN+rVV10 single point on a slab, with a search for lower electronic states, 2 runs (72 to 76 atoms): 68 to 142 s each on 16 vCPUs (AMD EPYC).", "optB88-vdW single point on a slab, with a search for lower electronic states, 2 runs (72 to 76 atoms): 23 to 57 s each on 16 vCPUs (AMD EPYC).", "RPBE single point on a slab, with a search for lower electronic states, 2 runs (72 to 76 atoms): 31 to 38 s each on 16 vCPUs (AMD EPYC).", "rev-vdW-DF2 force constants of an adsorbate by finite differences in the DFT code (76 atoms): 327 s on 16 vCPUs (AMD EPYC)."]}